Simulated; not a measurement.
{"formula": "C14H17NO6S", "space_group": "P-1", "property": "relaxed structure and formation energy", "method": {"name": "r²SCAN+rVV10", "program": "dft", "known_error": "On molecular and organic crystals with hydrogen in our tests, none with a Hubbard U, it put 14 formation energies 0.1 eV per atom below their measured enthalpies, and made volumes 5% too small, on average. Its competing phases and elements may have used any of our builds. Put on one zero, their energies agreed within 0.13 meV per atom in nine of ten, but about one magnetic run in fifty ended in another state."}, "notes": ["The hull is built from a list of measured and predicted phases of these elements, in the same method. Most of those were relaxed by a learned potential and then loosely by DFT, which in a few left the potential's cell as it was.", "The formation energy leaves out zero-point energy, which matters with so much hydrogen, and in our tests those of compounds rich in N–H bonds lay 0.06 to 0.19 eV per atom below their measured enthalpies.", "The cohesive energy is relative to free atoms, and not to free molecules.", "An organic compound can lie far above the hull and still keep, since its bonds change only over high barriers.", "The groups are judged by their atoms' distances, and leave out bonds to metals.", "A label such as C1 counts that element's sites, in the structure's order.", "The formation energy is relative to graphite, H₂ molecules, O₂ molecules, N₂ molecules and orthorhombic S₈.", "Our list of phases has no other structure of this formula, so none was compared.", "In a crystal of molecules, the gap in r²SCAN+rVV10 was typically 35 to 45% narrower than by G₀W₀ in our tests."], "values": {"formation_energy_eV_per_atom": -0.365, "energy_above_hull_meV_per_atom": 190, "cohesive_energy_eV_per_atom": 4.79, "band_gap_eV": 2.71, "gap_is_direct": false, "least_direct_gap_eV": 2.74, "density_g_per_cm3": 1.49, "volume_Å3_per_atom": 9.35, "magnetic_order": "none", "covalent_groups_of_non_metals_per_formula_unit": {"C14H17NO6S": 1}, "dimensions_of_bonding": 0, "is_polar": false, "nearest_neighbours_Å": {"H–O": 1.01, "H–N": 1.02, "C–H": 1.08, "C–O": 1.23, "C–C": 1.34, "O–S": 1.43}, "neighbours": {"C1": "1 H at 1.09 Å, 1 N at 1.46 Å and 2 C at 1.52 and 1.54 Å", "C2 and C4": "2 O at 1.23 to 1.31 Å (122 to 125° apart) and 1 C at 1.46 to 1.52 Å", "C3 and C13": "3 H at 1.09 Å and 1 C at 1.52 Å", "C5": "1 H at 1.09 Å and 3 C (2 at 1.52 and 1 at 1.54 Å)", "C6, C7, C8, C9, C12 and C14": "1 H at 1.08 to 1.09 Å and 2 C at 1.34 to 1.46 Å (C–C–C 119 to 128°)", "C10": "3 C (1 at 1.40, 1 at 1.41 and 1 at 1.45 Å)", "C11": "2 C at 1.39 and 1.40 Å (121° apart) and 1 S at 1.77 Å", "H1, H3, H4, H6, H7, H9, H10, H11, H12, H13, H14, H15, H16 and H17": "1 C at 1.08 to 1.09 Å", "H2": "1 N at 1.02 Å, facing 1 O at 1.88 Å (N–H···O 164°)", "H5 and H8": "1 O at 1.01 Å, facing 1 O at 1.60 Å (O–H···O 169 to 172°)", "O1 and O4": "1 H at 1.01 Å and 1 C at 1.31 Å", "O2 and O3": "1 C at 1.23 to 1.24 Å", "O5 and O6": "1 S at 1.43 to 1.44 Å", "N": "1 H at 1.02 Å, 1 C at 1.46 Å and 1 S at 1.62 Å (C–N–S 122°)", "S": "2 O at 1.43 and 1.44 Å (121° apart), 1 N at 1.62 Å and 1 C at 1.77 Å"}, "lowest_mixture_of_other_formulas": [{"formula": "H2O", "space_group": "R-3", "share_of_atoms": 0.462, "formation_energy_eV_per_atom": -1.067, "structure_is_from": "the Materials Project"}, {"formula": "C", "share_of_atoms": 0.353}, {"formula": "(NH4)2S", "space_group": "Fm-3m", "share_of_atoms": 0.106, "formation_energy_eV_per_atom": -0.377, "structure_is_from": "OQMD"}, {"formula": "(NH4)2S5", "space_group": "P2_1/c", "share_of_atoms": 0.048, "formation_energy_eV_per_atom": -0.3, "structure_is_from": "the Materials Project"}, {"formula": "CH4", "space_group": "I-43m", "share_of_atoms": 0.032, "formation_energy_eV_per_atom": -0.258, "structure_is_from": "the Materials Project"}], "energy_above_that_mixture_meV_per_atom": 190}, "structure": {"cell": {"a": 7.16, "b": 7.227, "c": 15.685, "alpha": 88.56, "beta": 87.65, "gamma": 64.02}, "sites": [["C", "2i", 0.0137, 0.0687, 0.349], ["C", "2i", 0.0853, 0.8826, 0.2913], ["C", "2i", 0.1291, 0.2684, 0.4453], ["C", "2i", 0.1773, 0.4421, 0.1438], ["C", "2i", 0.2014, 0.0949, 0.3807], ["C", "2i", 0.1938, 0.2796, 0.0866], ["C", "2i", 0.2493, 0.9528, 0.954], ["C", "2i", 0.2546, 0.2787, 0.0044], ["C", "2i", 0.2759, 0.8198, 0.8879], ["C", "2i", 0.2802, 0.1304, 0.9392], ["C", "2i", 0.3328, 0.8625, 0.8061], ["C", "2i", 0.3407, 0.168, 0.8571], ["C", "2i", 0.3658, 0.8946, 0.4169], ["C", "2i", 0.3657, 0.0361, 0.7904], ["H", "2i", 0.0083, 0.4109, 0.4204], ["H", "2i", 0.0472, 0.6803, 0.7355], ["H", "2i", 0.0746, 0.9548, 0.5968], ["H", "2i", 0.0666, 0.2277, 0.5038], ["H", "2i", 0.11, 0.609, 0.2869], ["H", "2i", 0.1581, 0.1607, 0.116], ["H", "2i", 0.2063, 0.9181, 0.0174], ["H", "2i", 0.2038, 0.6925, 0.1561], ["H", "2i", 0.2596, 0.2988, 0.4617], ["H", "2i", 0.2537, 0.6822, 0.8993], ["H", "2i", 0.2694, 0.1391, 0.3247], ["H", "2i", 0.29, 0.4044, 0.9831], ["H", "2i", 0.3066, 0.8432, 0.4735], ["H", "2i", 0.3687, 0.302, 0.8449], ["H", "2i", 0.4095, 0.0681, 0.7268], ["H", "2i", 0.4231, 0.7693, 0.3708], ["H", "2i", 0.4978, 0.9198, 0.4357], ["O", "2i", 0.0733, 0.7244, 0.3287], ["O", "2i", 0.1191, 0.443, 0.2196], ["O", "2i", 0.1459, 0.8854, 0.217], ["O", "2i", 0.2262, 0.5852, 0.1114], ["O", "2i", 0.4486, 0.4907, 0.7529], ["O", "2i", 0.4458, 0.7596, 0.6486], ["N", "2i", 0.1208, 0.7433, 0.6955], ["S", "2i", 0.354, 0.6985, 0.7203]], "relaxed_in": "r²SCAN+rVV10", "before_relaxation": {"source": "a measured one from the Crystallography Open Database", "space_group": "P-1", "cell": {"a": 7.24, "b": 7.3, "c": 15.874, "alpha": 88.73, "beta": 87.85, "gamma": 64.95}, "sites": [["C", "2i", 0.0164, 0.0664, 0.3461], ["C", "2i", 0.0889, 0.8827, 0.2881], ["C", "2i", 0.1282, 0.2632, 0.444], ["C", "2i", 0.183, 0.4416, 0.1414], ["C", "2i", 0.2005, 0.0921, 0.3795], ["C", "2i", 0.2018, 0.2799, 0.0832], ["C", "2i", 0.2476, 0.958, 0.9528], ["C", "2i", 0.2586, 0.2805, 0.0027], ["C", "2i", 0.2699, 0.8264, 0.8878], ["C", "2i", 0.2813, 0.1318, 0.9378], ["C", "2i", 0.3253, 0.8677, 0.8066], ["C", "2i", 0.3403, 0.1675, 0.8568], ["C", "2i", 0.3566, 0.8955, 0.4171], ["C", "2i", 0.3612, 0.0368, 0.791], ["H", "2i", 0.0267, 0.3868, 0.4187], ["H", "2i", 0.052, 0.708, 0.7324], ["H", "2i", 0.0639, 0.955, 0.6051], ["H", "2i", 0.0668, 0.2251, 0.4935], ["H", "2i", 0.097, 0.636, 0.2912], ["H", "2i", 0.1723, 0.1717, 0.1038], ["H", "2i", 0.2092, 0.9306, 0.0079], ["H", "2i", 0.225, 0.669, 0.1432], ["H", "2i", 0.2448, 0.287, 0.4611], ["H", "2i", 0.2478, 0.7085, 0.8982], ["H", "2i", 0.2684, 0.1315, 0.331], ["H", "2i", 0.2882, 0.3906, 0.985], ["H", "2i", 0.295, 0.8564, 0.4662], ["H", "2i", 0.3666, 0.283, 0.8463], ["H", "2i", 0.3998, 0.0635, 0.7359], ["H", "2i", 0.3998, 0.7885, 0.3747], ["H", "2i", 0.4754, 0.9154, 0.4344], ["O", "2i", 0.0706, 0.7293, 0.3245], ["O", "2i", 0.1246, 0.4425, 0.2143], ["O", "2i", 0.1542, 0.8836, 0.216], ["O", "2i", 0.2344, 0.5822, 0.1086], ["O", "2i", 0.433, 0.503, 0.7532], ["O", "2i", 0.4326, 0.7647, 0.6513], ["N", "2i", 0.1123, 0.7491, 0.6986], ["S", "2i", 0.3419, 0.7057, 0.722]]}}, "measured": ["Measured at 100 K: a = 7.240 Å, b = 7.300 Å, c = 15.874 Å, α = 88.73°, β = 87.85° and γ = 64.95° (Wheeler et al., Chemical communications (Cambridge, England), 2012; COD 7112524). The relaxed volume is 4.0% smaller. In the measured cell, the relaxed fractional coordinates put every atom but H within 0.12 Å of its measured place, and every H within 0.27 Å. A measured place of H is often rough, above all where it was found with X-rays, which hardly see H and put it too near the atom that it is bonded to."], "notes_on_the_results": {"notes": ["DFT reaches this structure both by itself and after a learned potential has taken the relaxation's first steps. No distortion of lower symmetry was looked for, except any that an order of spins or orbitals brings, so the crystal may be unstable against one.", "The strongest bonds, judged by their lengths, form separate C₁₄H₁₇O₆NS groups, and the shortest contact between those is H–O at 1.60 Å. Between atoms other than H it is O–O at 2.59 Å.", "No moments survive from a start with parallel spins.", "The band gap is indirect, from the zone-boundary point k = (0, 0, 0.5) to the zone-boundary point k = (0.5, 0.5, 0.5). The least direct gap lies at the zone-boundary point k = (0.5, 0.5, 0). Here k is in the reciprocal axes of the conventional cell."]}, "run_times": {"relaxation_and_ground_state": ["The learned potential PET-MAD, first guess at the structure, which DFT may not use (78 atoms): 59 s on 4 vCPUs (Intel Xeon).", "r²SCAN+rVV10 single point, 2 runs (78 atoms, spin-polarised): 20 s (12 k-points) and 25 s (16 k-points) on 16 vCPUs (Intel Xeon).", "r²SCAN+rVV10 relaxation, 5 runs (78 atoms): from 20 s (18 k-points, 2 steps) to 59 s (12 k-points, 15 steps) on 16 vCPUs (Intel Xeon), summing to 3.0 min.", "r²SCAN+rVV10 single point with band energies, 2 runs (78 atoms, 18 k-points): 39 s (bands at 38 k-points) and 41 s (bands at 71 k-points) on 16 vCPUs (Intel Xeon).", "Together these used 85 vCPU-minutes."]}}